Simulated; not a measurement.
{"formula": "SrAg2CoF8", "space_group": "P1", "property": "refractive index and optical absorption", "method": {"name": "r²SCAN+U by independent particles, moved to HSE06's gap, without excitons, local fields, phonons or spin–orbit coupling", "program": "dft", "known_error": "We have no test on magnets, and in our tests on 54 other crystals with direct gaps over 1.2 eV, it missed the refractive index measured below the gap by 3% on average."}, "notes": ["The onsets share the error of HSE06's gap. In our tests on 44 magnetic insulators of 3d metals, HSE06 missed the measured gap, mostly an edge of absorption, by 0.7 eV on average, and was usually too wide.", "The remaining notes are on the crystal's structure and ground state.", "r²SCAN+U can choose the wrong magnetic order, or give one to a crystal that really has none.", "With a U, an order of the d orbitals can distort a crystal far more than it really does."], "caution": "Some of these results are doubtful; see the notes after them.", "structure": {"cell": {"a": 5.409, "b": 5.443, "c": 6.482, "alpha": 110.43, "beta": 110.88, "gamma": 91.14}, "sites": [["Ag", "1a", 0, 0, 0], ["Ag", "1a", 0.2626, 0.7435, 0.5004], ["Sr", "1a", 0.5298, 0.4799, 0.0011], ["Co", "1a", 0.7592, 0.2446, 0.5005], ["F", "1a", 0.0933, 0.2242, 0.7144], ["F", "1a", 0.1961, 0.6767, 0.1563], ["F", "1a", 0.3221, 0.8098, 0.8432], ["F", "1a", 0.4332, 0.2735, 0.2784], ["F", "1a", 0.5972, 0.0835, 0.6664], ["F", "1a", 0.7229, 0.5708, 0.719], ["F", "1a", 0.7857, 0.9123, 0.2866], ["F", "1a", 0.9239, 0.4122, 0.3414]], "relaxed_in": "r²SCAN+U (U = 2.3 eV on Co)", "starting_structure": "a calculated one from the Alexandria database"}, "values": {"refractive_index_at_long_wavelengths": 1.78, "electronic_permittivity": 3.18, "refractive_index_at_589_nm": 2.14, "refractive_index_at_589_nm_by_polarisation": {"at 29° from b": 1.89, "at 31° from a": 2.04, "at 20° from c": 2.46}, "birefringence_at_long_wavelengths": 0.185, "birefringence_at_589_nm": 0.566, "abbe_number": null, "onset_of_direct_absorption_at_1_per_μm_eV": 2.17, "onset_above_band_gap_eV": 0.02, "onset_of_direct_absorption_at_10_per_μm_eV": 2.22, "direct_absorption_at_589_nm_per_μm": 0, "efficiency_of_an_ideal_solar_cell_0.5_μm_thick_by_direct_absorption_percent": 18.6}, "ground_state": {"method": "r²SCAN+U", "program": "dft", "energy_above_hull_meV_per_atom": 26, "magnetic_order": "antiferromagnetic", "kind_of_order_is_decided_in_this_method": false}, "notes_on_the_results": {"notes": ["Every transition is moved up by 1.42 eV, which makes the least direct gap 2.17 eV, as in HSE06. The band gap in HSE06 is 2.14 eV, and without phonons nothing is absorbed between the two.", "The transition across r²SCAN+U's least direct gap is forbidden or nearly so: its Kane energy 2|p|²/m is under 0.01 eV. No transition at that point up to 3.0 eV higher has a mean Kane energy of 1 eV. But absorption is strong just above that gap, so the transition across the least direct gap doesn't describe the edge.", "The polarisations' onsets lie close together: their spread, from where one reaches 1 per μm to where all do, is 0.04 eV.", "Up to 9 eV, the mean ε₂, smoothed, has 6 peaks, of which the lowest in energy and the most prominent are 1.8 at 2.3 eV, 2.7 at 2.7 eV, 1.4 at 3.9 eV and 1.5 at 5.4 eV.", "The mean index rises by 0.0729 from 656 to 486 nm, for an Abbe number of 15.8, which doesn't count, since the crystal absorbs at or near those wavelengths.", "Sunlight (AM1.5G) offers 11.7 mA/cm² above the band gap of 2.14 eV, of which a film 500 nm thick on a mirror, with no reflection at its front, absorbs 11.0. With only the radiative loss of a perfect absorber with that gap, a film's efficiency would be 18.6%. That is as uncertain as the absorption near the edge.", "The shift exceeds the gap that it corrects, so the strength of the absorption near the edge is uncertain. Where that absorption is strong, the index is uncertain too, even at long wavelengths. In a magnet one shift for all transitions is crude, and those within an ion's own shell, which colour many such crystals, are missing.", "The remaining notes are on the crystal's structure and ground state.", "The crystal's structure is within 0.1 Å of space group C2.", "The crystal's relaxation began in space group I-4 with 12 atoms in the primitive cell, and didn't keep that symmetry.", "The magnetic order is undecided, since the states that were compared may fill their orbitals differently.", "Against the structure on which the magnetic orders were first compared, the lowest one's relaxation strains the crystal by up to 5.5% and shifts atoms by up to 1.09 Å.", "The crystal has moments on Ag, which has no U, and in our tests on such compounds the gap in r²SCAN+U was typically a third of HSE06's."]}, "run_times": {"this_property": ["HSE06 single point with band energies (24 atoms, 24 k-points, bands at 5 k-points, spin-polarised): 2.5 min on 16 vCPUs (AMD EPYC).", "r²SCAN+U single point with independent-particle optics, 2 runs (24 atoms, 300 k-points, spin-polarised): 5.0 min (1 k-point for the optics, 51 empty bands) and 57 min (92 empty bands) on 16 vCPUs (AMD EPYC).", "Together these used 17 vCPU-hours."]}}